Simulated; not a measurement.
{"formula": "CsCrI3", "space_group": "Pbcn", "property": "band gap", "method": {"name": "HSE06, without phonons or spin–orbit coupling, but for the values that name the coupling", "program": "dft", "known_error": "In our tests on 44 magnetic insulators of 3d metals, HSE06 missed the measured gap, mostly an edge of absorption, by 0.7 eV on average, and was usually too wide."}, "notes": ["HSE06's band edges were sought on its k-mesh, at points where the ground state's bands lie at or near their edges, and where its own levels pointed to a narrower gap. So a place that symmetry doesn't fix is usually taken from those bands, and is only rough.", "That is with the moments along c, and is only an estimate, since a magnet's band edges may be other states in the two methods.", "Coordinates of k are in the reciprocal axes of the conventional cell.", "The remaining notes are on the crystal's structure and ground state.", "r²SCAN+U+rVV10 can choose the wrong magnetic order, or give one to a crystal that really has none."], "values": {"band_gap_eV": 2.31, "gap_type": "indirect, but nearly direct", "valence_top_at": "zone-boundary point k = (0, 0, 0.5)", "conduction_bottom_at": "Γ", "least_direct_gap_eV": 2.33, "least_direct_gap_at": "near k = (0, 0, 0.33)", "band_gap_with_spin_orbit_eV": 2.23, "sizes_of_the_largest_moments_within_atomic_spheres_μB": {"Cr": 3.7}}, "measured": ["Measured: ordered moment 3.16 μB (β, for Cr, 1.2 K, neutron diffraction)."], "structure": {"cell": {"a": 8.145, "b": 13.855, "c": 6.936}, "sites": [["Cs", "4c", 0, 0.3357, 0.25], ["Cr", "4a", 0, 0, 0], ["I", "4c", 0, 0.841, 0.25], ["I", "8d", 0.25, 0.0858, 0.2122]], "relaxed_in": "r²SCAN+U+rVV10 (U = 1 eV on Cr)", "starting_structure": "a calculated one from the Materials Project"}, "ground_state": {"method": "r²SCAN+U+rVV10", "program": "dft", "energy_above_hull_meV_per_atom": 0, "band_gap_eV": 1.02, "band_gap_with_spin_orbit_eV": 0.94, "magnetic_order": "antiferromagnetic"}, "notes_on_the_results": {"notes": ["The gap with spin–orbit coupling is HSE06's, less the 0.08 eV that the coupling takes from the gap in r²SCAN+U+rVV10 on this structure."]}, "run_times": {"this_property": ["HSE06 single point with band energies (20 atoms, 12 k-points, bands at 7 k-points, spin-polarised): 57 s on 32 vCPUs (AMD EPYC)."]}}